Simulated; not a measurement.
{"formula": "ZrRhZnAl", "space_group": "F-43m", "property": "plasma frequency and Fermi velocity", "method": {"name": "r²SCAN", "program": "The DFT code and BoltzTraP2 26.3.1", "known_error": "In our tests on 28 metals, its plasma frequencies missed the measured ones by 13% in the median and were mostly too high, most of all in the magnets Fe and FeSn, at 1.7 and 2.6 times the measured."}, "notes": ["BoltzTraP2 interpolated the bands from 120 irreducible k-points. The sums over the Fermi surface are at 300 K, without spin–orbit coupling. The plasma frequency is Drude's, unscreened. All electrons are taken to have one mean free path λ, which isn't calculated. Correlations that make electrons heavier are left out."], "caution": "Some of these results are doubtful; see the notes after them.", "values": {"plasma_frequency_eV": 1.37, "rms_fermi_velocity_1e5_m_per_s": 1.98, "resistivity_times_mean_free_path_1e-16_ohm_m2": 58.0}, "structure": {"cell": {"a": 6.328}, "sites": [["Zr", "4a", 0, 0, 0], ["Rh", "4c", 0.25, 0.25, 0.25], ["Zn", "4d", 0.75, 0.75, 0.75], ["Al", "4b", 0.5, 0.5, 0.5]], "relaxed_in": "r²SCAN", "starting_structure": "a calculated one from the Alexandria database"}, "ground_state": {"method": "r²SCAN", "program": "dft", "energy_above_hull_meV_per_atom": 81, "magnetic_order": "none"}, "notes_on_the_results": {"notes": ["On their own k-mesh, these sums have 0.29 states per eV and atom at the Fermi level.", "In this method it has few carriers, whose number rests on a slight overlap of the bands, so these figures are only rough."]}, "run_times": {"this_property": ["r²SCAN single point with band energies, 3 runs (4 atoms, 9×9×9 k-mesh): from 14 s (bands at 56 k-points) to 19 s (bands at 320 k-points) on 4 vCPUs (Intel Xeon), summing to 50 s.", "BoltzTraP2, band interpolation and Boltzmann transport, 2 runs (4 atoms, 3 bands): 4 s (120 irreducible k-points) and 5 s (56 irreducible k-points) on 4 vCPUs (AMD EPYC).", "Together these used 3.9 vCPU-minutes."]}}